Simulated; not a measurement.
{"formula": "TiNb2O7", "space_group": "Cm", "property": "spin–orbit splittings at the band edges", "method": {"name": "r²SCAN with spin–orbit coupling", "program": "dft", "known_error": "In our tests on 11 semiconductors with no atom heavier than tellurium, r²SCAN's split-off energies were typically 5% under the measured ones (in Carrier and Wei, arXiv:cond-mat/0403409), while its gaps are usually too narrow, and its spin splittings have had only one test against measurement (Sakano et al., arXiv:1205.3005)."}, "notes": ["The bands, and so the gap, were made self-consistent with spin–orbit coupling, with no atom moved.", "Coordinates of k are in the reciprocal axes of the conventional cell.", "The remaining notes are on the crystal's structure and ground state.", "The gap in r²SCAN is typically 20 to 30% too narrow, by our tests."], "values": {"r²SCAN_gap_without_the_coupling_eV": 2.5, "r²SCAN_gap_with_the_coupling_eV": 2.5, "valence_top_at": "zone-boundary point k = (0.5, 0.5, −0.5)", "conduction_bottom_at": "Γ", "valence_spin_splitting_meV": 0, "valence_spin_splitting_coefficient_α_eV_Å": "under 0.05", "conduction_spin_splitting_meV": 0, "conduction_spin_splitting_coefficient_α_eV_Å": "under 0.05"}, "structure": {"cell": {"a": 20.367, "b": 3.803, "c": 11.987, "beta": 120.18}, "sites": [["Ti", "2a", 0, 0, 0], ["Ti", "2a", 0.1025, 0, 0.3494], ["Ti", "2a", 0.5156, 0, 0.6178], ["Nb", "2a", 0.6212, 0, 0.9738], ["Nb", "2a", 0.6968, 0, 0.6156], ["Nb", "2a", 0.7304, 0, 0.3474], ["Nb", "2a", 0.8146, 0, 0.9865], ["Nb", "2a", 0.891, 0, 0.6313], ["Nb", "2a", 0.9228, 0, 0.3564], ["O", "2a", 0.0191, 0, 0.3706], ["O", "2a", 0.0592, 0, 0.1827], ["O", "2a", 0.1006, 0, 0.9844], ["O", "2a", 0.183, 0, 0.5665], ["O", "2a", 0.2128, 0, 0.3654], ["O", "2a", 0.3063, 0, 0.9855], ["O", "2a", 0.407, 0, 0.6091], ["O", "2a", 0.4367, 0, 0.4081], ["O", "2a", 0.5197, 0, 0.9919], ["O", "2a", 0.559, 0, 0.788], ["O", "2a", 0.5995, 0, 0.6016], ["O", "2a", 0.6366, 0, 0.3892], ["O", "2a", 0.6843, 0, 0.175], ["O", "2a", 0.7097, 0, 0.9732], ["O", "2a", 0.7594, 0, 0.7883], ["O", "2a", 0.7855, 0, 0.5713], ["O", "2a", 0.8345, 0, 0.4027], ["O", "2a", 0.8605, 0, 0.184], ["O", "2a", 0.9106, 0, 1.0006], ["O", "2a", 0.9366, 0, 0.802], ["O", "2a", 0.9831, 0, 0.5844]], "relaxed_in": "r²SCAN", "starting_structure": "a calculated one from the Alexandria database"}, "ground_state": {"method": "r²SCAN", "program": "dft", "energy_above_hull_meV_per_atom": 8, "magnetic_order": "none"}, "notes_on_the_results": {"notes": ["Without the coupling, neither edge is a threefold level that lies clear of the other bands, so no split-off energy is given.", "Spins at the valence edge: the band's two branches lie within 1 meV of each other. Near the zone-boundary point k = (0.5, 0.5, −0.5) they have no splitting that is linear in k, or one with a coefficient under 0.05 eV Å. The fit gives about 0.006, which is too small to be resolved here.", "Spins at the conduction edge: the band's two branches lie within 1 meV of each other. Near Γ they have no splitting that is linear in k, or one with a coefficient under 0.05 eV Å. The fit gives about 0.006, which is too small to be resolved here."]}, "run_times": {"this_property": ["r²SCAN+SOC single point with band energies (30 atoms, 24 k-points, with a search for the band edges over many further k-points): 2.2 min on 16 vCPUs (AMD EPYC)."]}}